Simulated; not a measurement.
{"material": "amorphous Si₄₂Nb₃₂Ge₂₆ oxide", "nominal_atomic_percent": {"Ge": 8.23, "Nb": 10.13, "O": 68.35, "Si": 13.29}, "how_its_cells_were_made": "The learned potential PET-MAD-S 1.6 cooled 6 melts of about 98 atoms (starting temperature 3900 to 4300 K) at 85 to 94 K/ps, with its pressure corrected to DFT's, to 45% of their starting temperature, and then to 300 K in a few ps. VASP, in r²SCAN+rVV10 without spin, then relaxed each glass's atoms and volume at 0 K. Springs kept the hot anions from pairing. So fast a quench leaves more disorder than a real glass has, and the composition may really crystallise or unmix.", "cells": 6, "density": {"method": "The volume that VASP's r²SCAN+rVV10 gave after the learned potential's quench.", "known_error": "It was 4% from the measured density (root mean square) in 45 oxide glasses and dense films.", "caution": "Some of these results are doubtful; see the notes after them.", "g_per_cm3": 3.24, "notes_on_the_results": {"caution": ["In cell 5, 11% of the volume lies over 2.2 Å from any atom, where another cell of this glass has 3%. Such holes can put the density, the conductivity and the dielectric constants far under a dense film's."]}}, "thermal_conductivity": {"method": "Calculated by the harmonic theory of Allen and Feldman, in r²SCAN+rVV10 without spin, by our plane-wave PAW DFT code. That relaxed each cell's atoms again at its volume, to 0.003 eV/Å, and found its force constants by perturbation theory, at 500 eV and Γ. They were interpolated to 4×4×4 wavevectors, with the long-ranged forces of the Born charges. A mode's diffusivity sums its couplings to the others by the heat flux, and we gave that sum's delta function a Gaussian's standard deviation of 1.3 meV, which is four spacings of the lower half of the modes. The modes have Bose–Einstein statistics, and the structure is frozen at every temperature. Anharmonicity, the long free paths of sound waves, any electrons' heat and a film's interfaces are left out.", "known_error": "It usually reads low, and it failed its check on films. For about 55 bulk oxide glasses at room temperature, it gave a median 0.8 of the measured value, and 0.65 to 1.1 for eight in ten. About a quarter of those were measured as diffusivities, which we multiplied by our own heat capacities. For 19 oxide and nitride films the median was 0.8 too, but that range was 0.5 to 1.6, and it predicted the changes between one laboratory's films no better than assuming none. In–Zn and In–Ga–Zn oxides read 0.45 to 0.75, and no oxide of Hf or Zr could be checked. Other temperatures are nearly unchecked, and the cold values can be much lower still, as Si₃N₄'s was at 100 K.", "numerical_tests": "In tests on three to fourteen oxide cells each, other k-points, a higher cutoff or HSE06 moved the value at 300 K by under 2%. Twice the atoms moved Al₂O₃'s by 2%, and SiO₂'s by −1 ± 8%. VASP's force constants, with our own sum, agreed within 3% in two cells.", "cautions": ["Some of these results are doubtful; see the notes after them."], "at_300_k_w_per_m_k": 0.651, "its_standard_error_over_the_cells": 0.03, "by_cell_at_300_k_w_per_m_k": {"1": 0.702, "2": 0.643, "3": 0.631, "4": 0.621, "5": 0.564, "6": 0.742}, "thermal_diffusivity_at_300_k_mm2_per_s": 0.364, "by_temperature_w_per_m_k": {"100 K": 0.374, "150 K": 0.487, "200 K": 0.56, "250 K": 0.612, "300 K": 0.651, "400 K": 0.704, "500 K": 0.738, "600 K": 0.76}, "notes_on_the_results": {"cautions": ["In cells 1, 4 and 6, some interpolated modes away from Γ are imaginary, and are left out.", "In cell 6, halving or doubling the Gaussian changes the value at 100 K by 12%."]}}, "minimum_thermal_conductivity": {"method": "Cahill and Pohl's formula, for comparison, with the speeds of sound from Voigt's averages of VASP's r²SCAN+rVV10 elastic constants. For those a learned potential proposed how the ions follow a strain.", "known_error": "For about 75 oxides and nitrides, the value at 300 K was a median 1.0 times the measured one, and 0.7 to 1.6 for eight in ten. Such cells' Young's moduli average about a fifth under the measured ones, so the speeds are probably a tenth low.", "longitudinal_and_transverse_speeds_km_per_s": [4.53, 2.67], "at_300_k_w_per_m_k": 0.81, "at_high_temperature_w_per_m_k": 0.88}, "thermodynamics": {"method": "Our harmonic sums over the same r²SCAN+rVV10 modes of our DFT code, at constant volume.", "known_error": "They weren't checked against measurements. They leave out anharmonicity, expansion, the glass transition and the configurational entropy.", "heat_capacity_j_per_g_k": {"100 K": 0.223, "150 K": 0.335, "200 K": 0.424, "250 K": 0.495, "300 K": 0.553, "400 K": 0.636, "500 K": 0.689, "600 K": 0.724}, "vibrational_entropy_at_300_k_j_per_k_and_mole_of_atoms": 17.3, "zero_point_energy_mev_per_atom": 87.1}, "vibrations": {"method": "Our sums over the same harmonic r²SCAN+rVV10 modes and Allen–Feldman diffusivities of our DFT code, with the cells pooled. A participation ratio is 1 where all atoms share a mode's energy equally.", "known_error": "They weren't checked against measurements. In four cells of various glasses, VASP's wavenumbers agreed within about 5 cm⁻¹ (root mean square). So small a cell describes the lowest band poorly, and overstates a localised mode's participation ratio.", "columns": ["per cent of the modes", "their mean diffusivity in mm²/s", "per cent of the conductivity at 300 K", "their mean participation ratio at Γ", "per cent of the infrared intensity at Γ, by the Born charges of every cell"], "by_wavenumber_per_cm": {"0 to 100": [8.5, 0.746, 25.9, 0.38, 0.2], "100 to 200": [14.7, 0.505, 29.4, 0.45, 1.6], "200 to 300": [15.2, 0.359, 20.1, 0.43, 5.6], "300 to 400": [13.3, 0.262, 11.5, 0.4, 8.4], "400 to 500": [9.8, 0.177, 5.0, 0.29, 7.2], "500 to 600": [7.0, 0.13, 2.2, 0.19, 6.9], "600 to 700": [6.4, 0.117, 1.5, 0.16, 8.4], "700 to 800": [5.8, 0.15, 1.3, 0.16, 13.5], "800 to 900": [5.3, 0.196, 1.2, 0.14, 18.3], "900 to 1000": [5.3, 0.186, 0.9, 0.13, 12.5], "1000 to 1100": [5.8, 0.209, 0.8, 0.14, 11.6], "1100 to 1200": [2.6, 0.18, 0.2, 0.08, 5.1], "1200 to 1300": [0.3, 0.033, 0.0, 0.02, 0.6]}}, "dielectric_response": {"method": "Perturbation theory in r²SCAN+rVV10 by our DFT code, on a shifted 2×2×2 mesh, with the ions' part from the harmonic modes at Γ. One soft mode can dominate that part in a cell, so these are medians over every cell.", "known_error": "These weren't themselves checked against measurements. In 356 oxide cells both constants were a median 2% above those of a method in VASP, whose static constant erred by about 25% against measured oxides. That one was 1.6 to 1.8 times too high for five of nine films with much La or Zr, and only 0.4 to 0.6 of the four highest measured constants, those of Nb₂O₅, SrTa₂O₆, LaLuO₃ and a bismuth borate.", "electronic_dielectric_constant": 2.86, "static_dielectric_constant": 7.63, "mean_born_charges_e": {"Ge": 3.49, "Nb": 5.05, "O": -1.87, "Si": 3.6}}, "run_times": ["r²SCAN+rVV10 relaxation, perturbation theory with a field and Allen–Feldman sums in our DFT code, 6 runs (98 atoms): 451 to 949 s each on 16 vCPUs (AMD EPYC)."]}